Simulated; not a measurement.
{"formula": "Cu2BeSnS4", "space_group": "I-42m", "property": "point defect", "of": {"defect": "Al on Sn's site"}, "method": {"name": "r²SCAN supercell at one k-point, searched from several starting structures in PBEsol, corrected for its size, and set against HSE06's band edges", "program": "VASP 6.6.1, with our DFT code for the band edges and the permittivity, and pydefect 0.10.1 for the correction", "known_error": "Twenty-four acceptors' levels were 0.26 eV from measured ones on average, and mostly too deep; formation energies were 0.5 eV off for Schottky and Frenkel pairs, nearly all in halides, and a like calculation of neutral oxygen vacancies was 0.8 eV off."}, "notes": ["Charges from +1 to −1 were calculated, in a supercell of 48 atoms whose images lie 9.9 Å apart. There, at one mean-value k-point, away from Γ, VASP relaxed eight defect structures with PBEsol, and then, with r²SCAN, the best at each charge that the defect held. A relaxation stops, often at its first step in the second functional, once it is predicted to gain under 4 meV more in the first or 8 meV in the second, and that gain is counted. One that runs out of steps may have up to 50 meV left. The size correction (after Kumagai and Oba) uses a static permittivity of 9.6 to 10.8 by axis, from our DFT code's perturbation theory with r²SCAN. That functional gives this crystal a direct gap of only 0.34 eV, so the permittivity is a rough one, from a coarse k-mesh that avoids the points of high symmetry.", "Only the nearest neighbours are listed, so longer bonds may be left out.", "The remaining notes are on the crystal's structure and ground state.", "r²SCAN puts Cu's and Ag's filled d levels too high, so such a compound's gap is typically 0.6 to 1.1 eV too narrow, and can close."], "values": {"host_band_gap_eV": 1.16, "stable_charges": [0, -1], "transition_levels": [{"charges": "0/-1", "above_valence_band_eV": 0.08, "below_conduction_band_eV": 1.07, "kind": "shallow acceptor"}], "formation_energy_with_fermi_level_at_valence_band_top_eV": {"0": 0.83, "-1": 0.91}, "formation_energy_with_fermi_level_in_mid_gap_eV": 0.33, "growth_for_these_energies": {"favours_the_defect": "most", "chemical_potentials_from_elements_at_0_K_eV": {"Al": -2.21, "Sn": -0.14}, "in_equilibrium_with": ["the phases into which the crystal would decompose, in its place", "solid SnS from the Materials Project", "solid Cu₃SnS₄ from Alexandria", "solid CuAlS₂ from the Materials Project"]}}, "structure": {"cell": {"a": 5.23, "c": 10.712}, "sites": [["Cu", "4d", 0, 0.5, 0.25], ["Be", "2a", 0, 0, 0], ["Sn", "2b", 0, 0, 0.5], ["S", "8i", 0.2243, 0.2243, 0.1255]], "relaxed_in": "r²SCAN", "starting_structure": "a calculated one, made by putting other elements into a structure from the Materials Project or the Crystallography Open Database and relaxing it with the learned potential PET-OMat"}, "ground_state": {"method": "r²SCAN", "program": "our DFT code", "energy_above_hull_meV_per_atom": 26, "magnetic_order": "none"}, "notes_on_the_results": {"notes": ["Aligned by the mean electrostatic potential, HSE06's valence-band top lies 0.69 eV below r²SCAN's, and its conduction-band bottom 0.10 eV above r²SCAN's, whose gap is 0.36 eV with the supercell's settings. These values leave out spin–orbit coupling, which hardly changes the ground state's gap. Unless it is said below, a deep level stays put while those edges move, so its depth changes by that edge's shift.", "The level (0/−1) is shallow: no deeper state of its hole was found by a search that began in PBEsol, and a hydrogen-like model with a calculated band mass of 0.65 free-electron masses binds it by roughly 0.082 eV.", "At a charge of −1, it has 4 S at 2.28 Å, where Sn had 4 S at 2.44 Å.", "These energies put the crystal 26 meV per atom above its competing phases of other formulas, which is within the functional's error, so it is taken as level with them, which narrows the chemical potentials' range or fixes them.", "With the Fermi level less than 0.24 eV below the conduction-band bottom its energy is below zero, so it would form until it had pushed the Fermi level back."]}, "run_times": {"this_property": ["Our DFT code, HSE06 single point with band energies (8 atoms, 5×5×5 k-mesh, bands at 1 k-point): 39 s on 16 vCPUs (AMD EPYC).", "Our DFT code, r²SCAN single point with band energies (8 atoms, 147 k-points, bands at 4 k-points): 9 s on 4 vCPUs (AMD EPYC).", "Our DFT code, r²SCAN DFPT permittivity and Born charges with their ground state (8 atoms, 75 k-points): 4.8 min on 4 vCPUs (AMD EPYC).", "Our DFT code, r²SCAN DFPT Γ-point phonons with their ground state (8 atoms, 75 k-points): 15 min on 4 vCPUs (AMD EPYC).", "pydefect, finite-size charge corrections, 9 runs: 2 s each on 4 vCPUs (AMD EPYC), summing to 18 s.", "Its runs, timed or not, include those on the perfect crystal, and any on an element, but not those behind its hull of competing phases."]}}